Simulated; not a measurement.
{"subject": "Diffusion of one Ni adatom at an A step (with a square microfacet) of Ti(0001)", "series": ["Adatoms at an A step (with a square microfacet) of Ti(0001), in which the adatom changes", "Ni adatoms at an A step (with a square microfacet) of metals' close-packed faces, in which the substrate's metal changes"], "substrate": "The cell has Ti₁₀₈ and one adatom, in 8.70 × 20.62 Å at 90°, and is 25.1 Å high. It was cut from the hcp crystal (a = 2.901 Å in PBEsol, and r²SCAN+rVV10's c/a of 1.580), with close-packed rows along x, and its lowest 54 atoms are held. The slab is the vicinal (1 0 -1 8) face, whose straight steps have no kinks and lie only four or five rows apart. In PBEsol the slab's moments of over 0.3 μB are of both signs. The clean slab was relaxed in each semilocal method, also from one random shake, which found nothing lower by over 0.02 eV. No other reconstruction was tried, whatever the real face does.", "method": {"PBEsol": "Plane-wave PAW in the DFT code, with a cutoff of 420 eV (the middle of a smooth one), 4 × 2 k-points shifted off Γ, Gaussian smearing of 0.15 eV extrapolated to zero, and a dipole correction. Spin is collinear, with a free moment. Each site and saddle is converged to 0.03 eV/Å on DFT's own forces, and each saddle's DFT curvature along its path is negative or nearly zero, unless a doubt says otherwise. Forces had an SCF tolerance of 1e-6 eV an atom, which is looser than the default. Each energy had the default, and the program's search for lower electronic states. In a magnetic slab that search keeps the order of the slab's moments.", "r²SCAN+rVV10": "Converged in the same way at its own lattice constant (+0.9%), with a cutoff of 510 eV. Its points began at PBEsol's, and it had no search of its own for other sites or paths.", "RPBE": "Converged in the same way at its own lattice constant (+2.3%), with a cutoff of 420 eV. Its points began at PBEsol's, and it had no search of its own for other sites or paths.", "search": "The learned potential PET-OMat-S v1.0.0, corrected to this case's 37 PBEsol points, proposed the structures. From 20 unlike places it found 5 sites and traced 4 paths between sites, and 2 exchanges with one surface atom, of which DFT followed the lowest if it came within about 0.6 eV of the hops. Every energy here is DFT's, but which sites a saddle joins, and the stability of each point in other directions, rest on that corrected potential.", "left_out": "The energies have no zero-point or thermal part, and no spin–orbit coupling. The cell is neutral, and the surface has no defects but those named."}, "known_errors": ["Against 5 measured barriers along steps, r²SCAN+rVV10's median error is 35% (0.27 eV), and against 10 measured Ehrlich–Schwoebel barriers it is 0.15 eV (120% of their mean size), with 0.68 eV the worst. PBEsol's are 39% and 136%, and RPBE's 30% and 98%. Always guessing the median measured value would err by 18% and 0.05 eV (44%), so both miss our marks. It was noticed afterwards that one measured descent probably counts from a trap at the step's brink. Counted so, r²SCAN+rVV10's median error falls to 0.10 eV (85%), which still misses. Real steps have kinks, at which descent can be easier. On flat faces, mostly of metals, r²SCAN+rVV10's barriers have a median error of 26% against 87 measurements, which misses our mark of 20%.", "Against 26 measured adsorption energies of metal atoms, nearly all on metals, r²SCAN+rVV10's median error is 26% (0.53 eV; always guessing the measured median gives 15%), and it binds too strongly in 21. That misses our mark of 10%.", "A harder search from other starts, begun on another potential, was made for 7 random cases of this sort (1 slower one had not ended, and may do worse). It changed none of 27 barriers by over 0.03 eV, and 1 more had a value in only one of the searches. Rearranged structures are only met by chance, and it met one over 0.1 eV below the usual search's lowest in none of those cases.", "In 4 random cases at steps, one more layer with a finer k-mesh and more vacuum changed barriers by a mean of 0.02 eV (4% of their mean size) and at most 0.05 eV, and adsorption energies by a mean of 0.01 eV (1% or less of their mean size) and at most 0.01 eV. It changed one case's Ehrlich–Schwoebel barriers by more, from +0.09 to -0.06 eV by a hop, and from -0.07 to -0.16 by exchange. Wider terraces weren't tried. "], "meanings": "An adsorption energy is from the clean slab and the free atom, and is negative where the atom binds. The terrace's hop runs along the step, between the first and second rows behind the edge's own. A barrier for descending counts from the lowest site at the brink, or from the terrace's if the brink has none. An Ehrlich–Schwoebel barrier is the descent's saddle less that of the terrace's hop. In an exchange the adatom takes the place of an atom of the edge, and pushes it out to the step's foot. Exchange on the terrace and along the foot isn't covered, though on some (100) faces it is the terrace's easier move.", "doubts": ["Some of these results are doubtful; see the notes after them."], "energies_eV": {"barrier for hopping on the terrace": {"PBEsol": 0.226, "r²SCAN+rVV10": 0.109, "RPBE": 0.177}, "barrier for hopping along the step's foot": {"PBEsol": 0.376, "r²SCAN+rVV10": 0.482, "RPBE": 0.377}, "barrier for descending by a hop": {"PBEsol": 1.32, "r²SCAN+rVV10": 1.168, "RPBE": 1.112}, "Ehrlich–Schwoebel barrier, by a hop": {"PBEsol": 1.145, "r²SCAN+rVV10": 1.031, "RPBE": 0.886}, "barrier for descending by exchange": {"PBEsol": 0.394, "r²SCAN+rVV10": 0.247, "RPBE": 0.548}, "Ehrlich–Schwoebel barrier, by exchange": {"PBEsol": 0.22, "r²SCAN+rVV10": 0.11, "RPBE": 0.322}, "energy at the step's foot, from the terrace": {"PBEsol": -0.526, "r²SCAN+rVV10": -0.851, "RPBE": -0.533}, "adsorption energy at the step's foot": {"PBEsol": -6.111, "r²SCAN+rVV10": -5.367, "RPBE": -4.914}}, "agreement_between_methods": ["The barrier for hopping along the step's foot spans 0.106 eV among these 3 methods, or 26% of their mean size.", "The adsorption energy at the step's foot spans 1.197 eV among these 3 methods, or 22% of their mean size.", "Of descent by a hop and descent by exchange, descent by exchange is lower in PBEsol, r²SCAN+rVV10 and RPBE.", "They agree on the sign of each energy that more than one of them gives."], "rates_per_second": {"about": "At 25, 100, 250 and 400 °C, for crossing one copy of that saddle from the site that its barrier counts from, by transition-state theory with no tunnelling or recrossing. Every method takes PBEsol's prefactors, which treat the adatom alone, on a held slab, as a quantum harmonic oscillator. The prefactors haven't been checked against measurements, and an error of 0.1 eV in a barrier changes a rate 49-fold at 25 °C and 5.6-fold at 400 °C.", "hopping on the terrace": {"prefactor": "2.9e12, 2.9e12, 2.9e12, 2.9e12 (from vibrations of 2.9, 3.0 and 6.5 THz at the site, and 3.1 and 6.3 THz across the saddle)", "note": "The barrier is under 3 kT from 250 °C in r²SCAN+rVV10. The motion is then no longer by separate hops, and the rate is only a scale.", "PBEsol": "4.4e8, 2.6e9, 1.9e10, 5.9e10", "r²SCAN+rVV10": "4.2e10, 9.8e10, 2.6e11, 4.4e11", "RPBE": "3.0e9, 1.2e10, 5.7e10, 1.4e11", "fastest_over_slowest": "95, 38, 13, 7.5"}, "hopping along the step's foot": {"prefactor": "3.7e12, 3.7e12, 3.7e12, 3.7e12 (from vibrations of 3.7, 4.1 and 5.2 THz at the site, and 3.5 and 6.2 THz across the saddle)", "PBEsol": "1.6e6, 3.1e7, 8.8e8, 5.6e9", "r²SCAN+rVV10": "2.6e4, 1.1e6, 8.4e7, 9.1e8", "RPBE": "1.6e6, 3.0e7, 8.6e8, 5.5e9", "fastest_over_slowest": "62, 27, 10, 6.2"}, "descending by a hop": {"prefactor": "3.0e12, 3.0e12, 3.0e12, 3.0e12 (from vibrations of 2.7, 3.3 and 6.6 THz at the site, and 3.3 and 6.0 THz across the saddle)", "PBEsol": "1.5e-10, 4.5e-6, 5.8e-1, 3.9e2", "r²SCAN+rVV10": "5.5e-8, 5.1e-4, 1.7e1, 5.4e3", "RPBE": "4.9e-7, 2.9e-3, 5.8e1, 1.4e4", "fastest_over_slowest": "3.3e3, 6.4e2, 1.0e2, 36"}, "descending by exchange": {"prefactor": "2.9e12, 2.9e12, 2.9e12, 2.9e12 (assumed to be that for hopping on the terrace, so these rates may be tenfold off or more)", "PBEsol": "6.4e5, 1.4e7, 4.6e8, 3.2e9", "r²SCAN+rVV10": "1.9e8, 1.3e9, 1.2e10, 4.1e10", "RPBE": "1.6e3, 1.2e5, 1.5e7, 2.3e8", "fastest_over_slowest": "1.2e5, 1.2e4, 7.9e2, 1.8e2"}}, "sites_and_saddles_in_PBEsol": {"terrace site": {"nearest_neighbours_A": "1 Ti at 2.35, 2 Ti at 2.36", "distance_beyond_the_edge's_row_A": -4.03, "height_over_the_edge's_row_A": 1.73, "most_displaced_atom_of_the_slab": "Ti, by 0.10 Å", "adatom's_Hirshfeld_moment_muB_along_the_top_layer's": 0.0, "change_in_the_work_function_eV": -0.02, "atoms_around_the_adatom_A": "Ni 0.00 0.00 0.00; Ti 0.00 1.97 -1.29; Ti -1.43 -0.54 -1.80; Ti 1.43 -0.54 -1.80; Ti -2.83 1.97 -1.18; Ti 2.83 1.97 -1.18; Ti 0.00 -3.04 -2.21; Ti 1.48 1.54 -3.57; Ti -1.48 1.54 -3.57; Ti 0.00 -0.90 -4.09"}, "saddle on the terrace": {"energy_over_the_terrace_site_eV": 0.226, "nearest_neighbours_A": "1 Ti at 2.28, 2 Ti at 2.43", "distance_beyond_the_edge's_row_A": -3.54, "height_over_the_edge's_row_A": 1.74, "most_displaced_atom_of_the_slab": "Ti, by 0.13 Å", "adatom's_Hirshfeld_moment_muB_along_the_top_layer's": 0.0, "change_in_the_work_function_eV": -0.02, "adatom's_rough_share_of_the_motion_along_the_path": 0.76, "atoms_around_the_adatom_A": "Ni 0.00 0.00 0.00; Ti 0.00 -1.03 -2.03; Ti -1.40 1.48 -1.32; Ti 1.40 1.48 -1.32; Ti -2.88 -1.07 -1.81; Ti 2.88 -1.07 -1.81; Ti 0.00 1.13 -3.71; Ti 0.00 3.84 -0.89"}, "site at the brink": {"energy_over_the_terrace_site_eV": 0.052, "nearest_neighbours_A": "1 Ti at 2.31, 1 Ti at 2.36, 1 Ti at 2.37", "distance_beyond_the_edge's_row_A": -1.43, "height_over_the_edge's_row_A": 1.67, "most_displaced_atom_of_the_slab": "Ti, by 0.14 Å", "adatom's_Hirshfeld_moment_muB_along_the_top_layer's": 0.0, "change_in_the_work_function_eV": 0.01, "atoms_around_the_adatom_A": "Ni 0.00 0.00 0.00; Ti -0.01 1.90 -1.31; Ti 1.42 -0.57 -1.80; Ti -1.43 -0.57 -1.79; Ti 2.87 1.69 -1.24; Ti -2.89 1.69 -1.25; Ti -0.01 -3.10 -2.24; Ti 1.43 1.53 -3.56; Ti -1.45 1.53 -3.56"}, "saddle of the descent by a hop": {"energy_over_the_terrace_site_eV": 1.371, "nearest_neighbours_A": "2 Ti at 2.26", "distance_beyond_the_edge's_row_A": 1.07, "height_over_the_edge's_row_A": 1.32, "most_displaced_atom_of_the_slab": "Ti, by 0.10 Å", "adatom's_Hirshfeld_moment_muB_along_the_top_layer's": 0.01, "change_in_the_work_function_eV": 0.06, "adatom's_rough_share_of_the_motion_along_the_path": 0.61, "atoms_around_the_adatom_A": "Ni 0.00 0.00 0.00; Ti -1.44 -0.73 -1.58; Ti 1.44 -0.73 -1.59; Ti 0.00 -3.03 -1.87; Ti 1.44 1.46 -3.23; Ti -1.44 1.46 -3.23; Ti 0.00 -1.03 -3.84"}, "saddle of the descent by exchange": {"energy_over_the_terrace_site_eV": 0.445, "nearest_neighbours_A": "1 Ti at 2.34, 1 Ti at 2.36, 1 Ti at 2.46, 1 Ti at 2.48, 1 Ti at 2.78", "distance_beyond_the_edge's_row_A": -0.66, "height_over_the_edge's_row_A": 0.87, "most_displaced_atom_of_the_slab": "Ti, by 1.21 Å, with its neighbours 1 Ni at 2.34, 1 Ti at 2.38, 1 Ti at 2.75, 1 Ti at 2.78 Å", "adatom's_Hirshfeld_moment_muB_along_the_top_layer's": 0.03, "change_in_the_work_function_eV": 0.07, "adatom's_rough_share_of_the_motion_along_the_path": 0.46, "atoms_around_the_adatom_A": "Ni 0.00 0.00 0.00; Ti -1.05 1.94 -0.76; Ti 1.03 -1.78 -1.17; Ti -1.76 -1.26 -1.17; Ti 2.31 0.75 -0.52; Ti 0.64 0.54 -2.66; Ti -3.53 0.77 -0.63; Ti -2.15 0.69 -2.98; Ti -0.54 -1.97 -3.46"}, "site at the step's foot": {"energy_over_the_terrace_site_eV": -0.526, "nearest_neighbours_A": "2 Ti at 2.35, 2 Ti at 2.51, 1 Ti at 2.75", "distance_beyond_the_edge's_row_A": 2.04, "height_over_the_edge's_row_A": -0.42, "most_displaced_atom_of_the_slab": "Ti, by 0.08 Å", "adatom's_Hirshfeld_moment_muB_along_the_top_layer's": 0.0, "change_in_the_work_function_eV": 0.06, "atoms_around_the_adatom_A": "Ni 0.00 0.00 0.00; Ti -1.49 0.11 -1.82; Ti 1.49 0.11 -1.82; Ti 1.47 -2.03 0.00; Ti -1.47 -2.03 0.00; Ti 0.00 2.50 -1.14; Ti 0.00 -2.29 -2.26; Ti 0.00 1.43 -3.73; Ti -2.92 2.55 -1.15; Ti 2.92 2.55 -1.15"}, "saddle along the step's foot": {"energy_over_the_terrace_site_eV": -0.15, "nearest_neighbours_A": "1 Ti at 2.23, 1 Ti at 2.42, 1 Ti at 2.56", "distance_beyond_the_edge's_row_A": 2.98, "height_over_the_edge's_row_A": -0.54, "most_displaced_atom_of_the_slab": "Ti, by 0.25 Å", "adatom's_Hirshfeld_moment_muB_along_the_top_layer's": 0.01, "change_in_the_work_function_eV": 0.04, "adatom's_rough_share_of_the_motion_along_the_path": 0.77, "atoms_around_the_adatom_A": "Ni 0.00 0.00 0.00; Ti -0.26 -0.83 -2.05; Ti 1.23 1.64 -1.29; Ti -1.62 1.58 -1.20; Ti -0.20 -2.79 -0.20; Ti 2.54 -0.86 -1.72; Ti -3.11 -0.87 -1.80; Ti 2.66 -3.06 -0.09; Ti 1.27 0.52 -3.82"}}, "clean_surface": {"work_function_eV": {"PBEsol": 4.03, "r²SCAN+rVV10": 3.87, "RPBE": 3.72}, "largest_Hirshfeld_moment_of_an_atom_muB": {"PBEsol": 0.54, "r²SCAN+rVV10": 1.8, "RPBE": 1.23}}, "free_atom": {"moment_muB": {"PBEsol": 2.0, "r²SCAN+rVV10": 2.0, "RPBE": 2.0}}, "notes_on_the_results": {"doubts": ["For the terrace site, the program warned in PBEsol that it couldn't confirm the electronic state as the lowest."]}, "run_times": ["r²SCAN+rVV10 relaxation of a bulk metal in the DFT code (2 atoms): 12 s on 8 vCPUs (AMD EPYC).", "r²SCAN+rVV10 relaxation of a clean slab (108 atoms): 258 s on one H100.", "PBEsol relaxation of a bulk metal in the DFT code (2 atoms): 9 s on 8 vCPUs (AMD EPYC).", "PBEsol relaxation of a clean slab (108 atoms): 36 s on one H100.", "PBEsol relaxation of a clean slab (108 atoms): 3,318 s on 16 vCPUs (Intel Xeon 6975P-C).", "search for sites and paths on the learned potential PET-OMat-S v1.0.0 (109 atoms): 341 s on 8 vCPUs (AMD EPYC).", "PBEsol single points that steer the search in the DFT code, 7 runs (109 atoms): 60 to 116 s each on one H100.", "search for sites and paths on the learned potential PET-OMat-S v1.0.0, corrected to the DFT points so far, 4 runs (109 atoms): 198 to 359 s each on 8 vCPUs (AMD EPYC).", "PBEsol points that settle a minimum, and its search for lower states, in the DFT code, 4 runs (109 atoms): 130 to 151 s each on one H100.", "PBEsol points that settle a saddle, and its search for lower states, in the DFT code, 4 runs (109 atoms): 122 to 156 s each on one H100.", "PBEsol single point of a clean slab, with the search for lower states, in the DFT code (108 atoms): 70 s on one H100.", "PBEsol states of a free atom in the DFT code (1 atoms): 58 s on 8 vCPUs (AMD EPYC).", "PBEsol single points for the adatom's vibrations in the DFT code, 6 runs (109 atoms): 61 to 98 s each on one H100.", "r²SCAN+rVV10 single point of a clean slab, with the search for lower states, in the DFT code (108 atoms): 68 s on one H100.", "r²SCAN+rVV10 states of a free atom in the DFT code (1 atoms): 150 s on 8 vCPUs (AMD EPYC).", "r²SCAN+rVV10 points that settle a minimum, and its search for lower states, in the DFT code, 3 runs (109 atoms): 141 to 172 s each on one H100.", "r²SCAN+rVV10 points that settle a saddle, and its search for lower states, in the DFT code, 4 runs (109 atoms): 128 to 522 s each on one H100.", "RPBE relaxation of a bulk metal in the DFT code (2 atoms): 9 s on 8 vCPUs (AMD EPYC).", "RPBE relaxation of a clean slab, 2 runs (108 atoms): 24 to 63 s each on one H100.", "RPBE single point of a clean slab, with the search for lower states, in the DFT code (108 atoms): 40 s on one H100.", "RPBE states of a free atom in the DFT code (1 atoms): 18 s on 8 vCPUs (AMD EPYC).", "RPBE points that settle a minimum, and its search for lower states, in the DFT code, 3 runs (109 atoms): 62 to 97 s each on one H100.", "RPBE points that settle a saddle, and its search for lower states, in the DFT code, 4 runs (109 atoms): 79 to 253 s each on one H100."]}